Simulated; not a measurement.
{"series": "dissociative adsorption, as the crystal changes (reaction: Sb(CH₃)₃(g) → Sb(CH₃)₂* + CH₃*; face: (001)-β2(2×4); cover of the other sites: none; site: a threefold atom at the trench's edge and the dimer atom that it bears)", "what_changes": "the crystal", "about": "These values are gathered from the members' own records, and the series may have further members that aren't given here. A pair of members is compared in the methods that have both. The methods disagree on it if two put it in opposite orders, each by more than any stated margin, and it's otherwise too close to tell if one is within that margin. Signs are counted likewise. A percentage is null where the mean size is within the margin. Agreement between methods doesn't show that they're right.", "quantities": [{"quantity": "the barrier from the lowest earlier minimum on the surface to the saddle, in eV", "methods_and_checks": ["Plane-wave PAW DFT on slabs in the DFT code, with no zero-point terms. A learned potential proposed the structures, r²SCAN+rVV10 converged them, and any other method is a single point on those. This sort of step missed our check against measurements. Against 3 measured activation energies of hydrides' and HCl's sticking on Si(001) and Ge(001), with zero-point terms added and the lowest of our mechanisms for each, r²SCAN+rVV10 was off by 0.33 eV on average (98% of their mean size), and too low in each. On the same structures the error was 0.26 eV (77%) in HSE06-D3(BJ), 0.21 eV (62%) in rev-vdW-DF2, 0.19 eV (57%) in RPBE. An apparent activation energy of sticking is only a rough measure of the saddle's energy from the gas. RPBE has no dispersion term, so can put a state that dispersion binds, as it does a large adsorbed molecule, far too high. The methods' agreement is therefore also counted without it."], "members": [{"member": "GaAs, at a threefold atom at the trench's edge and the dimer atom that it bears (bare Ga and bare As)", "note": "Its own record lists a doubt.", "r²SCAN+rVV10": 1.76, "HSE06-D3(BJ)": 1.94, "rev-vdW-DF2": 1.65, "RPBE": 1.75}, {"member": "InAs, at a threefold atom at the trench's edge and the dimer atom that it bears (bare In and bare As)", "note": "Its own record lists a doubt. Its reaction energy is for the product in which Sb(CH₃)₂ goes to the In atom and CH₃ to the As atom, and its other values are for a path on which Sb(CH₃)₂ goes to the As atom and CH₃ to the In atom. Its saddle is very loose, or another motion's.", "r²SCAN+rVV10": 1.75, "HSE06-D3(BJ)": 1.95, "rev-vdW-DF2": 1.57, "RPBE": 1.61}], "agreement": {"margin": 0.03, "all methods but RPBE": {"on_each_member's_sign": {"agree": 2, "disagree": 0}, "on_each_pair's_order": {"agree": 0, "disagree": 0, "too_close_to_tell": 1}}, "all methods": {"on_each_member's_sign": {"agree": 2, "disagree": 0}, "on_each_pair's_order": {"agree": 0, "disagree": 0, "too_close_to_tell": 1}}, "HSE06-D3(BJ) against r²SCAN+rVV10": {"on_each_member's_sign": {"agree": 2, "disagree": 0}, "on_each_pair's_order": {"agree": 0, "disagree": 0, "too_close_to_tell": 1}, "mean_difference": 0.19, "mean_absolute_difference_as_percent_of_the_mean_size": 10.8, "mean_absolute_difference_in_changes_between_members_as_percent_of_their_mean_size": null}, "rev-vdW-DF2 against r²SCAN+rVV10": {"on_each_member's_sign": {"agree": 2, "disagree": 0}, "on_each_pair's_order": {"agree": 0, "disagree": 0, "too_close_to_tell": 1}, "mean_difference": -0.145, "mean_absolute_difference_as_percent_of_the_mean_size": 8.3, "mean_absolute_difference_in_changes_between_members_as_percent_of_their_mean_size": null}, "RPBE against r²SCAN+rVV10": {"on_each_member's_sign": {"agree": 2, "disagree": 0}, "on_each_pair's_order": {"agree": 0, "disagree": 0, "too_close_to_tell": 1}, "mean_difference": -0.075, "mean_absolute_difference_as_percent_of_the_mean_size": 4.3, "mean_absolute_difference_in_changes_between_members_as_percent_of_their_mean_size": null}}}, {"quantity": "the largest rise on the whole way from the reactants to the products, any desorption included, in eV", "methods_and_checks": ["Plane-wave PAW DFT on slabs in the DFT code, with no zero-point terms. A learned potential proposed the structures, r²SCAN+rVV10 converged them, and any other method is a single point on those. This sort of step missed our check against measurements. Against 3 measured activation energies of hydrides' and HCl's sticking on Si(001) and Ge(001), with zero-point terms added and the lowest of our mechanisms for each, r²SCAN+rVV10 was off by 0.33 eV on average (98% of their mean size), and too low in each. On the same structures the error was 0.26 eV (77%) in HSE06-D3(BJ), 0.21 eV (62%) in rev-vdW-DF2, 0.19 eV (57%) in RPBE. An apparent activation energy of sticking is only a rough measure of the saddle's energy from the gas. RPBE has no dispersion term, so can put a state that dispersion binds, as it does a large adsorbed molecule, far too high. The methods' agreement is therefore also counted without it."], "members": [{"member": "GaAs, at a threefold atom at the trench's edge and the dimer atom that it bears (bare Ga and bare As)", "note": "Its own record lists a doubt.", "r²SCAN+rVV10": 1.76, "HSE06-D3(BJ)": 1.94, "rev-vdW-DF2": 1.65, "RPBE": 1.75}, {"member": "InAs, at a threefold atom at the trench's edge and the dimer atom that it bears (bare In and bare As)", "note": "Its own record lists a doubt. Its reaction energy is for the product in which Sb(CH₃)₂ goes to the In atom and CH₃ to the As atom, and its other values are for a path on which Sb(CH₃)₂ goes to the As atom and CH₃ to the In atom. Its saddle is very loose, or another motion's.", "r²SCAN+rVV10": 1.75, "HSE06-D3(BJ)": 1.95, "rev-vdW-DF2": 1.57, "RPBE": 1.61}], "agreement": {"margin": 0.03, "all methods but RPBE": {"on_each_member's_sign": {"agree": 2, "disagree": 0}, "on_each_pair's_order": {"agree": 0, "disagree": 0, "too_close_to_tell": 1}}, "all methods": {"on_each_member's_sign": {"agree": 2, "disagree": 0}, "on_each_pair's_order": {"agree": 0, "disagree": 0, "too_close_to_tell": 1}}, "HSE06-D3(BJ) against r²SCAN+rVV10": {"on_each_member's_sign": {"agree": 2, "disagree": 0}, "on_each_pair's_order": {"agree": 0, "disagree": 0, "too_close_to_tell": 1}, "mean_difference": 0.19, "mean_absolute_difference_as_percent_of_the_mean_size": 10.8, "mean_absolute_difference_in_changes_between_members_as_percent_of_their_mean_size": null}, "rev-vdW-DF2 against r²SCAN+rVV10": {"on_each_member's_sign": {"agree": 2, "disagree": 0}, "on_each_pair's_order": {"agree": 0, "disagree": 0, "too_close_to_tell": 1}, "mean_difference": -0.145, "mean_absolute_difference_as_percent_of_the_mean_size": 8.3, "mean_absolute_difference_in_changes_between_members_as_percent_of_their_mean_size": null}, "RPBE against r²SCAN+rVV10": {"on_each_member's_sign": {"agree": 2, "disagree": 0}, "on_each_pair's_order": {"agree": 0, "disagree": 0, "too_close_to_tell": 1}, "mean_difference": -0.075, "mean_absolute_difference_as_percent_of_the_mean_size": 4.3, "mean_absolute_difference_in_changes_between_members_as_percent_of_their_mean_size": null}}}, {"quantity": "the saddle's energy from the gas, in eV", "methods_and_checks": ["Plane-wave PAW DFT on slabs in the DFT code, with no zero-point terms. A learned potential proposed the structures, r²SCAN+rVV10 converged them, and any other method is a single point on those. This sort of step missed our check against measurements. Against 3 measured activation energies of hydrides' and HCl's sticking on Si(001) and Ge(001), with zero-point terms added and the lowest of our mechanisms for each, r²SCAN+rVV10 was off by 0.33 eV on average (98% of their mean size), and too low in each. On the same structures the error was 0.26 eV (77%) in HSE06-D3(BJ), 0.21 eV (62%) in rev-vdW-DF2, 0.19 eV (57%) in RPBE. An apparent activation energy of sticking is only a rough measure of the saddle's energy from the gas. RPBE has no dispersion term, so can put a state that dispersion binds, as it does a large adsorbed molecule, far too high. The methods' agreement is therefore also counted without it."], "members": [{"member": "GaAs, at a threefold atom at the trench's edge and the dimer atom that it bears (bare Ga and bare As)", "note": "Its own record lists a doubt.", "r²SCAN+rVV10": 0.55, "HSE06-D3(BJ)": 0.4, "rev-vdW-DF2": 0.67, "RPBE": 1.54}, {"member": "InAs, at a threefold atom at the trench's edge and the dimer atom that it bears (bare In and bare As)", "note": "Its own record lists a doubt. Its reaction energy is for the product in which Sb(CH₃)₂ goes to the In atom and CH₃ to the As atom, and its other values are for a path on which Sb(CH₃)₂ goes to the As atom and CH₃ to the In atom. Its saddle is very loose, or another motion's.", "r²SCAN+rVV10": 0.68, "HSE06-D3(BJ)": 0.56, "rev-vdW-DF2": 0.69, "RPBE": 1.46}], "agreement": {"margin": 0.03, "all methods but RPBE": {"on_each_member's_sign": {"agree": 2, "disagree": 0}, "on_each_pair's_order": {"agree": 0, "disagree": 0, "too_close_to_tell": 1}}, "all methods": {"on_each_member's_sign": {"agree": 2, "disagree": 0}, "on_each_pair's_order": {"agree": 0, "disagree": 1}}, "HSE06-D3(BJ) against r²SCAN+rVV10": {"on_each_member's_sign": {"agree": 2, "disagree": 0}, "on_each_pair's_order": {"agree": 1, "disagree": 0}, "mean_difference": -0.135, "mean_absolute_difference_as_percent_of_the_mean_size": 22.0, "mean_absolute_difference_in_changes_between_members_as_percent_of_their_mean_size": 23.1}, "rev-vdW-DF2 against r²SCAN+rVV10": {"on_each_member's_sign": {"agree": 2, "disagree": 0}, "on_each_pair's_order": {"agree": 0, "disagree": 0, "too_close_to_tell": 1}, "mean_difference": 0.065, "mean_absolute_difference_as_percent_of_the_mean_size": 10.6, "mean_absolute_difference_in_changes_between_members_as_percent_of_their_mean_size": 84.6}, "RPBE against r²SCAN+rVV10": {"on_each_member's_sign": {"agree": 2, "disagree": 0}, "on_each_pair's_order": {"agree": 0, "disagree": 1}, "mean_difference": 0.885, "mean_absolute_difference_as_percent_of_the_mean_size": 143.9, "mean_absolute_difference_in_changes_between_members_as_percent_of_their_mean_size": 161.5}}}, {"quantity": "the adsorption energy, in eV", "methods_and_checks": ["Plane-wave PAW DFT on slabs in the DFT code, with no zero-point terms. A learned potential proposed the structures, r²SCAN+rVV10 converged them, and any other method is a single point on those. This sort of step missed our check against measurements. Against 3 measured activation energies of hydrides' and HCl's sticking on Si(001) and Ge(001), with zero-point terms added and the lowest of our mechanisms for each, r²SCAN+rVV10 was off by 0.33 eV on average (98% of their mean size), and too low in each. On the same structures the error was 0.26 eV (77%) in HSE06-D3(BJ), 0.21 eV (62%) in rev-vdW-DF2, 0.19 eV (57%) in RPBE. An apparent activation energy of sticking is only a rough measure of the saddle's energy from the gas. RPBE has no dispersion term, so can put a state that dispersion binds, as it does a large adsorbed molecule, far too high. The methods' agreement is therefore also counted without it."], "members": [{"member": "GaAs, at a threefold atom at the trench's edge and the dimer atom that it bears (bare Ga and bare As)", "note": "Its own record lists a doubt.", "r²SCAN+rVV10": -1.21, "HSE06-D3(BJ)": -1.54, "rev-vdW-DF2": -0.99, "RPBE": -0.21}, {"member": "InAs, at a threefold atom at the trench's edge and the dimer atom that it bears (bare In and bare As)", "note": "Its own record lists a doubt. Its reaction energy is for the product in which Sb(CH₃)₂ goes to the In atom and CH₃ to the As atom, and its other values are for a path on which Sb(CH₃)₂ goes to the As atom and CH₃ to the In atom.", "r²SCAN+rVV10": -1.07, "HSE06-D3(BJ)": -1.39, "rev-vdW-DF2": -0.87, "RPBE": -0.16}], "agreement": {"margin": 0.03, "all methods but RPBE": {"on_each_member's_sign": {"agree": 2, "disagree": 0}, "on_each_pair's_order": {"agree": 1, "disagree": 0}}, "all methods": {"on_each_member's_sign": {"agree": 2, "disagree": 0}, "on_each_pair's_order": {"agree": 1, "disagree": 0}}, "HSE06-D3(BJ) against r²SCAN+rVV10": {"on_each_member's_sign": {"agree": 2, "disagree": 0}, "on_each_pair's_order": {"agree": 1, "disagree": 0}, "mean_difference": -0.325, "mean_absolute_difference_as_percent_of_the_mean_size": 28.5, "mean_absolute_difference_in_changes_between_members_as_percent_of_their_mean_size": 7.1}, "rev-vdW-DF2 against r²SCAN+rVV10": {"on_each_member's_sign": {"agree": 2, "disagree": 0}, "on_each_pair's_order": {"agree": 1, "disagree": 0}, "mean_difference": 0.21, "mean_absolute_difference_as_percent_of_the_mean_size": 18.4, "mean_absolute_difference_in_changes_between_members_as_percent_of_their_mean_size": 14.3}, "RPBE against r²SCAN+rVV10": {"on_each_member's_sign": {"agree": 2, "disagree": 0}, "on_each_pair's_order": {"agree": 1, "disagree": 0}, "mean_difference": 0.955, "mean_absolute_difference_as_percent_of_the_mean_size": 83.8, "mean_absolute_difference_in_changes_between_members_as_percent_of_their_mean_size": 64.3}}}, {"quantity": "the reaction energy, in eV", "methods_and_checks": ["Plane-wave PAW DFT on slabs in the DFT code, with no zero-point terms. A learned potential proposed the structures, r²SCAN+rVV10 converged them, and any other method is a single point on those. This sort of step missed our check against measurements. Against 3 measured activation energies of hydrides' and HCl's sticking on Si(001) and Ge(001), with zero-point terms added and the lowest of our mechanisms for each, r²SCAN+rVV10 was off by 0.33 eV on average (98% of their mean size), and too low in each. On the same structures the error was 0.26 eV (77%) in HSE06-D3(BJ), 0.21 eV (62%) in rev-vdW-DF2, 0.19 eV (57%) in RPBE. An apparent activation energy of sticking is only a rough measure of the saddle's energy from the gas. RPBE has no dispersion term, so can put a state that dispersion binds, as it does a large adsorbed molecule, far too high. The methods' agreement is therefore also counted without it."], "members": [{"member": "GaAs, at a threefold atom at the trench's edge and the dimer atom that it bears (bare Ga and bare As)", "note": "Its own record lists a doubt.", "r²SCAN+rVV10": -1.42, "HSE06-D3(BJ)": -1.7, "rev-vdW-DF2": -1.16, "RPBE": -0.29}, {"member": "InAs, at a threefold atom at the trench's edge and the dimer atom that it bears (bare In and bare As)", "note": "Its own record lists a doubt. Its reaction energy is for the product in which Sb(CH₃)₂ goes to the In atom and CH₃ to the As atom, and its other values are for a path on which Sb(CH₃)₂ goes to the As atom and CH₃ to the In atom.", "r²SCAN+rVV10": -1.14, "HSE06-D3(BJ)": -1.5, "rev-vdW-DF2": -0.94, "RPBE": -0.15}], "agreement": {"margin": 0.03, "all methods but RPBE": {"on_each_member's_sign": {"agree": 2, "disagree": 0}, "on_each_pair's_order": {"agree": 1, "disagree": 0}}, "all methods": {"on_each_member's_sign": {"agree": 2, "disagree": 0}, "on_each_pair's_order": {"agree": 1, "disagree": 0}}, "HSE06-D3(BJ) against r²SCAN+rVV10": {"on_each_member's_sign": {"agree": 2, "disagree": 0}, "on_each_pair's_order": {"agree": 1, "disagree": 0}, "mean_difference": -0.32, "mean_absolute_difference_as_percent_of_the_mean_size": 25.0, "mean_absolute_difference_in_changes_between_members_as_percent_of_their_mean_size": 28.6}, "rev-vdW-DF2 against r²SCAN+rVV10": {"on_each_member's_sign": {"agree": 2, "disagree": 0}, "on_each_pair's_order": {"agree": 1, "disagree": 0}, "mean_difference": 0.23, "mean_absolute_difference_as_percent_of_the_mean_size": 18.0, "mean_absolute_difference_in_changes_between_members_as_percent_of_their_mean_size": 21.4}, "RPBE against r²SCAN+rVV10": {"on_each_member's_sign": {"agree": 2, "disagree": 0}, "on_each_pair's_order": {"agree": 1, "disagree": 0}, "mean_difference": 1.06, "mean_absolute_difference_as_percent_of_the_mean_size": 82.8, "mean_absolute_difference_in_changes_between_members_as_percent_of_their_mean_size": 50.0}}}]}